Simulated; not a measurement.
{"formula": "AgPSe4", "space_group": "C2/c", "property": "refractive index and optical absorption", "method": {"name": "r²SCAN+rVV10 by independent particles, moved to HSE06's gap, without excitons, local fields, phonons or spin–orbit coupling", "program": "dft", "known_error": "In our tests on 54 crystals with direct gaps over 1.2 eV, it missed the refractive index measured below the gap by 3% on average, while Abbe numbers were about a quarter too high, and absorption near the edge was often only half the measured."}, "notes": ["The onsets share the error of HSE06's gap. In our tests on 80 compounds of Cu or Ag, HSE06 missed the measured gap by 0.35 eV on average, and was usually too narrow.", "The remaining notes are on the crystal's structure and ground state.", "r²SCAN+rVV10 puts Cu's and Ag's filled d levels too high, so such a compound's gap is typically 0.6 to 1.1 eV too narrow, and can close."], "caution": "Some of these results are doubtful; see the notes after them.", "values": {"refractive_index_at_long_wavelengths": 2.73, "electronic_permittivity": 7.43, "refractive_index_at_589_nm": 3.15, "refractive_index_at_589_nm_by_polarisation": {"at 47° from c": 2.91, "along b": 3.15, "at 19° from a": 3.38}, "birefringence_at_long_wavelengths": 0.397, "birefringence_at_589_nm": 0.463, "abbe_number": null, "onset_of_direct_absorption_at_1_per_μm_eV": 1.73, "onset_above_band_gap_eV": 0.57, "onset_of_direct_absorption_at_10_per_μm_eV": 2.53, "direct_absorption_at_589_nm_per_μm": 3.3, "efficiency_of_an_ideal_solar_cell_0.5_μm_thick_by_direct_absorption_percent": 20.7}, "structure": {"cell": {"a": 7.365, "b": 17.602, "c": 5.773, "beta": 117.87}, "sites": [["Ag", "4e", 0, 0.1703, 0.25], ["P", "4e", 0, 0.6317, 0.25], ["Se", "8f", 0.1766, 0.2889, 0.1037], ["Se", "8f", 0.2039, 0.4288, 0.6475]], "relaxed_in": "r²SCAN+rVV10", "starting_structure": "a calculated one from the Alexandria database"}, "ground_state": {"method": "r²SCAN+rVV10", "program": "dft", "energy_above_hull_meV_per_atom": 99, "magnetic_order": "none"}, "notes_on_the_results": {"notes": ["Every transition is moved up by 0.62 eV, which makes the least direct gap 1.15 eV, as in HSE06. That is also its band gap.", "The transition across r²SCAN+rVV10's least direct gap, at Γ, is forbidden or nearly so: its Kane energy 2|p|²/m is under 0.01 eV. The first transition at that point whose mean Kane energy is 1 eV or more lies 2.34 eV higher.", "Direct absorption that is under 1 per μm, but can still matter in a thick piece, begins at the least direct gap of 1.15 eV.", "Some polarisation reaches 1 per μm at 1.46 eV, and at 2.00 eV all of them do, a spread of 0.54 eV. The first polarisation lies along b and the last at 42° from a, 90° apart.", "Up to 8 eV, the mean ε₂, smoothed by 0.1 eV, has peaks of 11 at 3.8 eV and 6.8 at 7.2 eV.", "Light of 589 nm lies above the direct gap, so the index there is the real part of a complex one, which we haven't tested and which can change fast with the wavelength. The mean index rises by 0.2886 from 656 to 486 nm, for an Abbe number of 7.5, which doesn't count, since the crystal absorbs at or near those wavelengths.", "Sunlight (AM1.5G) offers 42.3 mA/cm² above the band gap of 1.15 eV, of which a film 500 nm thick on a mirror, with no reflection at its front, absorbs 26.5. With only the radiative loss of a perfect absorber with that gap, a film's efficiency would be 20.7%. That is as uncertain as the absorption near the edge.", "The shift exceeds the gap that it corrects, so the strength of the absorption near the edge is uncertain. Local fields would lower the index and the absorption most for light polarised perpendicular to its layers. In our tests on four layered semiconductors, that index less the one within the layers was 0.2 to 0.6 too high, so a large birefringence may be half the real one, and a small one many times too small or of the wrong sign."]}, "run_times": {"this_property": ["HSE06 single point with band energies (12 atoms, 48 k-points, bands at 2 k-points): 28 s on 16 vCPUs (AMD EPYC).", "r²SCAN+rVV10 single point with independent-particle optics (12 atoms, 96 k-points, 48-point k-mesh for the optics, 148 bands, k·p interpolation between the k-points): 28 s on 16 vCPUs (AMD EPYC).", "r²SCAN+rVV10 single point with independent-particle optics (12 atoms, 96 k-points, 1 k-point for the optics, 19 empty bands): 23 s on 16 vCPUs (AMD EPYC).", "Together these used 21 vCPU-minutes."]}}